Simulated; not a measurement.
{"formula": "CmAs", "space_group": "Fm-3m", "property": "magnetic moments under pressure", "method": {"name": "r²SCAN+rVV10, from cells of slightly less and more volume with the shape and atoms relaxed, at 0 K", "program": "dft", "known_error": "In our tests of r²SCAN on three strongly magnetic metals, the net moment's fall with pressure was within 12% of the measured one in two of them, but three times too small in YFe₂, and in 29 crystals whose d ln m/d ln V was 1 or more, another meta-GGA found no magnetic order in half, and typically differed by a factor of two in the rest."}, "notes": ["The values leave out spin–orbit coupling.", "The remaining notes are on the crystal's structure and ground state.", "Nearly all the compounds of Cm from which the hull is built are copies of like elements' compounds, so a missing competing phase is likelier than usual."], "caution": "The crystal's structure or ground state is in some doubt; see the notes after the results.", "values": {"log_moment_slope_with_log_volume": 0.01, "hydrostatic_bulk_modulus_GPa": 76.7}, "structure": {"cell": {"a": 5.908}, "sites": [["Cm", "4a", 0, 0, 0], ["As", "4b", 0.5, 0.5, 0.5]], "relaxed_in": "r²SCAN+rVV10", "starting_structure": "a measured one from the Crystallography Open Database"}, "ground_state": {"method": "r²SCAN+rVV10", "program": "dft", "energy_above_hull_meV_per_atom": 0, "magnetic_order": "ferromagnetic"}, "notes_on_the_results": {"notes": ["With 2% less and more volume (steps of 0.02 in ln V), and the shape and atoms relaxed, in the same magnetic order, the pressure changes by +1.59 and −1.48 GPa, which is a bulk modulus of 76.7 GPa.", "The integral of the spin density's size, which is 3.62 μB per atom, changes by −0.03% when squeezed and by +0.01% when stretched, so d ln m/d ln V is 0.01. The net moment changes by −0.003 and +0.002 μB per formula unit.", "The remaining notes are on the crystal's structure and ground state.", "r²SCAN+rVV10 can choose the wrong magnetic order in a metal."]}, "run_times": {"this_property": ["r²SCAN+rVV10 relaxation in a fixed cell, 3 runs (2 atoms, 16×16×16 k-mesh, spin-polarised, 1 step): 13 to 17 s each on 16 vCPUs (AMD EPYC), summing to 46 s."]}}